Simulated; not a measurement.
{"formula": "C4H6CdClN2O4P", "space_group": "P-1", "property": "spin–orbit splittings at the band edges", "method": {"name": "r²SCAN with spin–orbit coupling", "program": "dft", "known_error": "In our tests on 11 semiconductors with no atom heavier than tellurium, r²SCAN's split-off energies were typically 5% under the measured ones (in Carrier and Wei, arXiv:cond-mat/0403409), while its gaps are usually too narrow, and its spin splittings have had only one test against measurement (Sakano et al., arXiv:1205.3005)."}, "notes": ["The bands, and so the gap, were made self-consistent with spin–orbit coupling, with no atom moved.", "The crystal has an inversion, which with time reversal keeps every level twofold, so no band's spins are split.", "Coordinates of k are in the reciprocal axes of the conventional cell.", "The remaining notes are on the crystal's structure and ground state.", "The gap in r²SCAN+rVV10 is typically 20 to 30% too narrow, by our tests."], "structure": {"cell": {"a": 5.633, "b": 6.894, "c": 11.432, "alpha": 78.14, "beta": 76.51, "gamma": 72.62}, "sites": [["Cd", "2i", 0.0014, 0.4657, 0.1793], ["C", "2i", 0.3172, 0.0641, 0.74], ["C", "2i", 0.3094, 0.9882, 0.1395], ["C", "2i", 0.4823, 0.1131, 0.2611], ["C", "2i", 0.4923, 0.1885, 0.8599], ["P", "2i", 0.4611, 0.3178, 0.3444], ["O", "2i", 0.0825, 0.7863, 0.4516], ["O", "2i", 0.2759, 0.6617, 0.6649], ["O", "2i", 0.2666, 0.5023, 0.2945], ["O", "2i", 0.3668, 0.2422, 0.4807], ["N", "2i", 0.3049, 0.2139, 0.8004], ["N", "2i", 0.2977, 0.1383, 0.1993], ["H", "2i", 0.1675, 0.7499, 0.5218], ["H", "2i", 0.1675, 0.6799, 0.3992], ["H", "2i", 0.1606, 0.0109, 0.0888], ["H", "2i", 0.164, 0.0817, 0.6932], ["H", "2i", 0.1815, 0.2329, 0.5036], ["H", "2i", 0.483, 0.3096, 0.9093], ["Cl", "2i", 0.1919, 0.6619, 0.9723]], "relaxed_in": "r²SCAN+rVV10", "starting_structure": "a measured one from the Crystallography Open Database"}, "values": {"r²SCAN_gap_without_the_coupling_eV": 3.18, "r²SCAN_gap_with_the_coupling_eV": 3.18, "valence_top_at": "Γ", "conduction_bottom_at": "near k = (0.42, 0.42, 0.08)", "valence_spin_splitting_meV": 0, "valence_spin_splitting_coefficient_α_eV_Å": 0, "conduction_spin_splitting_meV": 0, "conduction_spin_splitting_coefficient_α_eV_Å": 0}, "ground_state": {"method": "r²SCAN+rVV10", "program": "dft", "energy_above_hull_meV_per_atom": 207, "magnetic_order": "none"}, "notes_on_the_results": {"notes": ["Without the coupling, neither edge is a threefold level that lies clear of the other bands, so no split-off energy is given."]}, "run_times": {"this_property": ["r²SCAN single point, 2 runs (38 atoms): 7 s (24 k-points) and 16 s (105 k-points) on 16 vCPUs (AMD EPYC).", "r²SCAN single point with band energies, 3 runs (38 atoms, 24 k-points): from 8 s (bands at 15 k-points) to 21 s (bands at 108 k-points) on 16 vCPUs (AMD EPYC), summing to 46 s.", "r²SCAN+SOC single point with band energies (38 atoms, 24 k-points, with a search for the band edges over many further k-points): 41 s on 16 vCPUs (AMD EPYC).", "Together these used 29 vCPU-minutes."]}}